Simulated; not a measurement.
{"formula": "Ti5NiSb2", "space_group": "I4/mcm", "property": "a calculation that gave no result", "of": {"calculation": "magnetocrystalline anisotropy", "settings": {"functional": "r2SCAN", "self-consistent": false}}, "method": {"name": "magnetocrystalline anisotropy, for the crystal as relaxed in r²SCAN", "program": "dft"}, "caution": "The crystal's structure or ground state is in some doubt; see the notes after the results.", "structure": {"cell": {"a": 10.415, "c": 5.09}, "sites": [["Ti", "4b", 0, 0.5, 0.25], ["Ti", "16k", 0.0711, 0.2061, 0], ["Ni", "4a", 0, 0, 0.25], ["Sb", "8h", 0.1639, 0.6639, 0]], "relaxed_in": "r²SCAN", "starting_structure": "a calculated one, made by putting other elements into a structure from the Materials Project or the Crystallography Open Database and relaxing it with the learned potential PET-OMat"}, "ground_state": {"method": "r²SCAN", "program": "dft", "energy_above_hull_meV_per_atom": 15, "magnetic_order": "ferromagnetic"}, "notes_on_the_results": {"notes": ["The anisotropy is not settled, since the spins' response to spin–orbit coupling could not be solved.", "The remaining notes are on the crystal's structure and ground state.", "DFT often gives a metal weak moments that the real one lacks, so this one's may not be real."]}, "run_times": {"this_calculation": ["r²SCAN single point with force-theorem magnetic anisotropy, stopped by an error (16 atoms, 192 k-points, spin-polarised): 75 s on 16 vCPUs (AMD EPYC)."]}}